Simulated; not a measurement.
{"formula": "HfTiSnC", "space_group": "P-6m2", "property": "Bader charges", "method": {"name": "r²SCAN, with Bader's analysis of the density", "program": "our DFT code", "known_error": "In our tests on over 100 crystals, our DFT code's and VASP's mean charges of an element differed by 0.01 e in the median, and by about 0.3 e at most, in perchlorates, where our DFT code's match a calculation with all the electrons."}, "notes": ["Sites are numbered by element in the order of the structure's list, and are given only where an element's atoms differ by 0.05 e or more.", "A Bader charge is not an oxidation state: in a salt it's usually smaller, and in an alloy it also counts how the atoms share the space.", "Our own script averages the atoms' charges, and gives any maximum of the density on a bond between two like atoms of a non-metal or metalloid to those atoms.", "Electrons between the atoms, as in an electride, count as an atom's unless the density has a maximum there.", "The values leave out spin–orbit coupling."], "values": {"mean_charges_e": {"Hf": 1.6, "Ti": 1.51, "Sn": -0.92, "C": -2.19}, "charges_of_unlike_sites_e": {"Sn1": -0.89, "Sn2": -0.95}, "mean_basin_volumes_Å3": {"Hf": 13.6, "Ti": 10.1, "Sn": 26.8, "C": 14.1}}, "structure": {"cell": {"a": 3.252, "c": 14.095}, "sites": [["Hf", "2g", 0, 0, 0.3284], ["Ti", "2h", "1/3", "2/3", 0.1627], ["Sn", "1a", 0, 0, 0], ["Sn", "1d", "1/3", "2/3", 0.5], ["C", "2i", "2/3", "1/3", 0.2397]], "relaxed_in": "r²SCAN", "starting_structure": "a calculated one from the Open Quantum Materials Database"}, "ground_state": {"method": "r²SCAN", "program": "our DFT code", "energy_above_hull_meV_per_atom": 21, "magnetic_order": "none"}, "run_times": {"this_property": ["Our DFT code, r²SCAN single point with Bader charges (8 atoms, 900 k-points): 65 s on 4 vCPUs (Intel Xeon)."]}}